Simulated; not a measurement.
{"formula": "NaCeClF4", "space_group": "C2/m", "property": "electric field gradients and quadrupole couplings", "method": {"name": "r²SCAN", "program": "dft", "known_error": "In our tests on 74 crystals, 83 quadrupole couplings of various elements lay typically 10% from the measured ones, and within 25% four times in five, though small ones can be far off."}, "notes": ["The gradients are for atoms at rest. Vzz is the tensor's principal value of largest size. A coupling is the size of eQVzz/h, for the isotope's tabulated quadrupole moment Q (Stone, IAEA, INDC(NDS)-0833, 2021). A site's number counts its element's sites in the structure's order.", "Spin–orbit coupling is left out, which can move the gradients at and beside Ce. In our tests it moved some heavy elements' by next to nothing, and Bi's in Bi₂Se₃ by over half.", "The remaining notes are on the crystal's structure and ground state.", "The gap of a halide in r²SCAN is typically 25 to 35% too narrow, by our tests."], "caution": "Some of these results are doubtful; see the notes after them.", "structure": {"cell": {"a": 11.063, "b": 7.073, "c": 6.603, "beta": 100.98}, "sites": [["Na", "4i", 0.1097, 0, 0.3499], ["Ce", "4i", 0.2809, 0, 0.889], ["Cl", "4i", 0.4616, 0, 0.2249], ["F", "4i", 0.0915, 0, 0.73], ["F", "4i", 0.2843, 0, 0.5716], ["F", "8j", 0.1833, 0.1873, 0.1218]], "relaxed_in": "r²SCAN", "starting_structure": "a calculated one from the Alexandria database"}, "values": {"sites": {"Na": {"Vzz_1e21_V_per_m2": -1.44, "asymmetry": 0.96, "isotope": "23Na", "quadrupole_coupling_size_MHz": 3.62, "highest_NQR_line_MHz": 2.07}, "Ce": {"Vzz_1e21_V_per_m2": 12.7, "asymmetry": 0.75}, "Cl": {"Vzz_1e21_V_per_m2": 3.76, "asymmetry": 0.85, "Vzz_axis": "towards a neighbouring F", "isotope": "35Cl", "quadrupole_coupling_size_MHz": 7.42, "highest_NQR_line_MHz": 4.13}, "F1": {"Vzz_1e21_V_per_m2": 4.12, "asymmetry": 0.3}, "F2": {"Vzz_1e21_V_per_m2": 3.33, "asymmetry": 0.98}, "F3": {"Vzz_1e21_V_per_m2": 2.95, "asymmetry": 0.88}}}, "ground_state": {"method": "r²SCAN", "program": "dft", "energy_above_hull_meV_per_atom": 62, "magnetic_order": "none"}, "notes_on_the_results": {"notes": ["By Löwdin's projections, Cl's p orbital along the axis of Vzz holds 1.71 electrons, and the two across it 1.82 each on average. These counts move charge from anions to cations, so they compare only between sites with like neighbours, and to about 0.03 electron. In our tests an imbalance of under 0.2 electron followed the gradient poorly.", "Where the asymmetry is near 1, Vzz's sign and axis say little."]}, "run_times": {"this_property": ["r²SCAN single point with electric field gradients (14 atoms, 180 k-points): 23 s on 16 vCPUs (Intel Xeon).", "r²SCAN single point (14 atoms, 180 k-points): 29 s on 16 vCPUs (Intel Xeon).", "Together these used 14 vCPU-minutes."]}}